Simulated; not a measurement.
{"material": "amorphous Si₅₀Al₂₁La₁₇Sr₁₂ oxide", "nominal_atomic_percent": {"Al": 7.81, "La": 6.32, "O": 62.83, "Si": 18.59, "Sr": 4.46}, "how_its_cells_were_made": "The learned potential PET-MAD-S 1.6 cooled 6 melts of about 100 atoms (starting temperature 3200 to 4000 K) at 71 to 87 K/ps, with its pressure corrected to DFT's, to 45% of their starting temperature, and then to 300 K in a few ps. VASP, in r²SCAN+rVV10 without spin, then relaxed each glass's atoms and volume at 0 K. Springs kept the hot anions from pairing. So fast a quench leaves more disorder than a real glass has, and the composition may really crystallise or unmix.", "cells": 6, "density": {"method": "The volume that VASP's r²SCAN+rVV10 gave after the learned potential's quench.", "known_error": "It was 4% from the measured density (root mean square) in 45 oxide glasses and dense films.", "g_per_cm3": 3.63}, "thermal_conductivity": {"method": "Calculated by the harmonic theory of Allen and Feldman, in r²SCAN+rVV10 without spin, by our plane-wave PAW DFT code. That relaxed each cell's atoms again at its volume, to 0.003 eV/Å, and found its force constants by perturbation theory, at 500 eV and Γ. They were interpolated to 4×4×4 wavevectors, with the long-ranged forces of the Born charges. A mode's diffusivity sums its couplings to the others by the heat flux, and we gave that sum's delta function a Gaussian's standard deviation of 1.3 to 1.4 meV, which is four spacings of the lower half of the modes. The modes have Bose–Einstein statistics, and the structure is frozen at every temperature. Anharmonicity, the long free paths of sound waves, any electrons' heat and a film's interfaces are left out.", "known_error": "It usually reads low, and it failed its check on films. For about 55 bulk oxide glasses at room temperature, it gave a median 0.8 of the measured value, and 0.65 to 1.1 for eight in ten. About a quarter of those were measured as diffusivities, which we multiplied by our own heat capacities. For 19 oxide and nitride films the median was 0.8 too, but that range was 0.5 to 1.6, and it predicted the changes between one laboratory's films no better than assuming none. In–Zn and In–Ga–Zn oxides read 0.45 to 0.75, and no oxide of Hf or Zr could be checked. Other temperatures are nearly unchecked, and the cold values can be much lower still, as Si₃N₄'s was at 100 K.", "numerical_tests": "In tests on three to fourteen oxide cells each, other k-points, a higher cutoff or HSE06 moved the value at 300 K by under 2%. Twice the atoms moved Al₂O₃'s by 2%, and SiO₂'s by −1 ± 8%. VASP's force constants, with our own sum, agreed within 3% in two cells.", "at_300_k_w_per_m_k": 0.727, "its_standard_error_over_the_cells": 0.01, "by_cell_at_300_k_w_per_m_k": {"1": 0.712, "2": 0.718, "3": 0.681, "4": 0.784, "5": 0.736, "6": 0.732}, "thermal_diffusivity_at_300_k_mm2_per_s": 0.364, "by_temperature_w_per_m_k": {"100 K": 0.378, "150 K": 0.513, "200 K": 0.608, "250 K": 0.676, "300 K": 0.727, "400 K": 0.796, "500 K": 0.838, "600 K": 0.865}, "notes_on_the_results": {"cautions": ["Cell 6: It had an imaginary mode of 13.4 cm⁻¹ at Γ, and was pushed along that and relaxed again."]}}, "minimum_thermal_conductivity": {"method": "Cahill and Pohl's formula, for comparison, with the speeds of sound from Voigt's averages of VASP's r²SCAN+rVV10 elastic constants. For those a learned potential proposed how the ions follow a strain.", "known_error": "For about 75 oxides and nitrides, the value at 300 K was a median 1.0 times the measured one, and 0.7 to 1.6 for eight in ten. Such cells' Young's moduli average about a fifth under the measured ones, so the speeds are probably a tenth low.", "longitudinal_and_transverse_speeds_km_per_s": [5.24, 2.93], "at_300_k_w_per_m_k": 0.96, "at_high_temperature_w_per_m_k": 1.1}, "thermodynamics": {"method": "Our harmonic sums over the same r²SCAN+rVV10 modes of our DFT code, at constant volume.", "known_error": "They weren't checked against measurements. They leave out anharmonicity, expansion, the glass transition and the configurational entropy.", "heat_capacity_j_per_g_k": {"100 K": 0.225, "150 K": 0.334, "200 K": 0.422, "250 K": 0.494, "300 K": 0.551, "400 K": 0.635, "500 K": 0.689, "600 K": 0.725}, "vibrational_entropy_at_300_k_j_per_k_and_mole_of_atoms": 17.2, "zero_point_energy_mev_per_atom": 88.1}, "vibrations": {"method": "Our sums over the same harmonic r²SCAN+rVV10 modes and Allen–Feldman diffusivities of our DFT code, with the cells pooled. A participation ratio is 1 where all atoms share a mode's energy equally.", "known_error": "They weren't checked against measurements. In four cells of various glasses, VASP's wavenumbers agreed within about 5 cm⁻¹ (root mean square). So small a cell describes the lowest band poorly, and overstates a localised mode's participation ratio.", "columns": ["per cent of the modes", "their mean diffusivity in mm²/s", "per cent of the conductivity at 300 K", "their mean participation ratio at Γ", "per cent of the infrared intensity at Γ, by the Born charges of every cell"], "by_wavenumber_per_cm": {"0 to 100": [8.6, 0.614, 21.7, 0.2, 1.0], "100 to 200": [15.7, 0.443, 27.7, 0.36, 4.2], "200 to 300": [13.4, 0.352, 17.3, 0.43, 4.6], "300 to 400": [12.3, 0.328, 13.3, 0.41, 6.5], "400 to 500": [11.8, 0.309, 10.4, 0.43, 11.7], "500 to 600": [6.9, 0.208, 3.5, 0.32, 5.0], "600 to 700": [5.8, 0.203, 2.3, 0.26, 5.7], "700 to 800": [5.4, 0.137, 1.2, 0.18, 6.6], "800 to 900": [3.4, 0.074, 0.3, 0.09, 9.4], "900 to 1000": [7.6, 0.147, 1.0, 0.15, 23.3], "1000 to 1100": [6.7, 0.217, 1.0, 0.17, 15.9], "1100 to 1200": [2.4, 0.198, 0.3, 0.08, 5.4], "1200 to 1300": [0.2, 0.091, 0.0, 0.03, 0.7]}}, "dielectric_response": {"method": "Perturbation theory in r²SCAN+rVV10 by our DFT code, on a shifted 2×2×2 mesh, with the ions' part from the harmonic modes at Γ. One soft mode can dominate that part in a cell, so these are medians over every cell.", "known_error": "These weren't themselves checked against measurements. In 356 oxide cells both constants were a median 2% above those of a method in VASP, whose static constant erred by about 25% against measured oxides. That one was 1.6 to 1.8 times too high for five of nine films with much La or Zr, and only 0.4 to 0.6 of the four highest measured constants, those of Nb₂O₅, SrTa₂O₆, LaLuO₃ and a bismuth borate.", "electronic_dielectric_constant": 2.79, "static_dielectric_constant": 9.11, "mean_born_charges_e": {"Al": 2.73, "La": 3.87, "O": -1.83, "Si": 3.18, "Sr": 2.47}}, "run_times": ["r²SCAN+rVV10 relaxation, perturbation theory with a field and Allen–Feldman sums in our DFT code, 6 runs (97 to 102 atoms): 415 to 884 s each on 16 vCPUs (AMD EPYC)."]}